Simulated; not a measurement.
{"material": "amorphous SiO₂/largely crystalline HfO₂ with an oxide layer of 75% Ge and 25% Pa", "family": "dipole layers between amorphous silica and largely crystalline hafnia", "design": {"dopant": "Pa", "codopant": "Ge", "share": 75}, "added_cations_1e14_per_cm2": {"Ge": 5.44, "Pa": 1.81}, "method": "Learned potentials made this structure. NEP89 quenched the two films, and PET-MAD relaxed them, and then, with every mass set to 25 u, melted the middle of the stack at 5000 K, held it at 3200 K for 4.5 ps, cooled it to 1400 K in 9 ps and then to 100 K, and relaxed it. r²SCAN at 500 eV (PAW, Γ point, dipole correction) then relaxed it for up to 12 steps, towards 0.12 eV/Å. Atoms tagged 0 stayed where the potentials put them, and those tagged 2 moved as one body. The undoped stacks' and crystalline oxides' values were calculated beforehand in the DFT code, with the same PAW files. A threshold shift is the vacuum step of a blank, which is the same stack with a layer of HfO₂, less this stack's.", "check_against_measurements": "This method missed its check: for six elements, differences between mean shifts were 0.32 V off, where 0.25 was allowed and predicting no change gives 0.44. That supports a large change's direction, and not its size. The other quantities are unchecked. No measured shift was compared for Ge. No measured shift was compared for Pa.", "limits": "There is no silicon channel, gate metal or fixed charge, and the layer was put at the interface by hand. The potentials have no explicit long-range electrostatics. PET-MAD's energies favour large dipoles more than r²SCAN's do, so it probably exaggerates differences between layers. The slab's free faces can set its gap. The melt's height is fixed by an assumed volume for each oxide, which the added thickness mostly repeats.", "note": "This is one small glass. Its step scatters from glass to glass by 0.6 to 1.2 V, depending on the layer, so only the mean of many is a prediction. A state's shares are as the DFT code divides it among the atoms, and another division would give other shares.", "zero_of_the_shifts": "The blank only adds HfO₂ to HfO₂, which should shift nothing, yet its vacuum step lies 0.26 ± 0.05 V from that of the stack with no layer, for an unknown cause. So the zero of these shifts is unsure by about that much, and those from the blank were mostly more negative than the measured ones. This layer's mean shift is negative from the blank and positive from the stack with no layer, so the calculation doesn't show which way it moves a threshold.", "threshold_shift_of_all_cells_V": {"mean": -0.126, "standard_error": 0.066, "cells": 125, "mean_from_the_stack_with_no_layer": 0.135}, "r2SCAN": {"vacuum_step_hafnia_less_silica_eV": -1.615, "slab_gap_eV": 3.036, "highest_filled_state_shares": {"O": 0.95, "Si": 0.0, "Hf": 0.05, "Ge": 0.0, "Pa": 0.0}, "lowest_empty_state_shares": {"O": 0.11, "Si": 0.0, "Hf": 0.01, "Ge": 0.0, "Pa": 0.88}, "threshold_shift_V": 0.561, "largest_force_left_eV_per_angstrom": 0.112, "dopants": {"Ge": {"effective_coordination_number": 4.1, "oxygen_bond_angstrom": 1.762, "share_of_its_oxygens_on_Si": 0.3, "share_of_its_oxygens_on_Hf": 0.45}, "Pa": {"effective_coordination_number": 4.94, "oxygen_bond_angstrom": 2.151, "share_of_its_oxygens_on_Si": 0.3, "share_of_its_oxygens_on_Hf": 0.6}}, "Si_O_Si_bridges": 43, "oxygens_on_one_Si": 10, "O_O_bonds": 0}, "structure_from_the_learned_potentials": {"cell_angstrom": [10.5, 10.5, 29.0], "elements": "O Si O O O Si Si Si Si O O Si O O Si O O Si O O O Si O O O O O Si Si Si O O O O O Si O Si O Si O O O Si Si O O O Si Si O O Si O Si O O O O O O Si O O Si O O O O O O Si Hf O O Hf O Hf O Hf O O Hf O Hf O O O O O Hf Hf Hf O O Hf O O O Hf O Hf O Hf O O O O Hf Hf Hf Hf O Hf O O O Hf O O O O O Hf O Hf O O O O Hf O O O O Hf O O O O O Hf O O O O Ge Pa O O O O O O Ge Pa Ge O O O Ge O O O O Ge Ge O O", "tags": "0001011010000111101011011110001101000101110000011001111010000110010101112222112111222211111122212211222211112211122221122121221111122111212222111111111111111111111111111", "positions_angstrom": [[9.705, 2.914, 5.156], [5.353, 4.503, 6.566], [2.316, 9.972, 5.68], [6.236, 3.48, 10.362], [0.91, 6.389, 7.496], [0.295, 5.238, 13.055], [5.422, 2.807, 17.565], [0.956, 6.766, 5.897], [9.172, 7.651, 11.977], [6.154, 0.969, 7.762], [7.594, 1.298, 5.594], [10.492, 2.656, 8.306], [0.578, 3.699, 7.21], [6.984, 8.583, 9.926], [4.827, 2.748, 10.723], [1.584, 7.406, 9.827], [1.924, 10.001, 10.115], [9.18, 1.547, 5.932], [5.279, 10.324, 10.075], [6.654, 5.392, 6.187], [1.433, 2.899, 11.217], [2.345, 8.544, 10.7], [1.204, 1.643, 8.684], [9.722, 0.221, 16.351], [5.596, 9.228, 12.422], [5.128, 1.918, 12.076], [5.904, 6.662, 15.114], [7.882, 5.614, 7.193], [3.874, 9.891, 6.217], [2.011, 6.292, 8.682], [10.179, 6.694, 12.783], [6.449, 6.117, 9.921], [5.508, 2.968, 6.05], [1.755, 5.196, 12.306], [10.183, 0.298, 5.583], [0.75, 9.684, 6.146], [4.953, 0.424, 5.514], [7.611, 7.188, 9.505], [9.308, 1.839, 7.531], [2.261, 4.284, 11.038], [9.84, 0.06, 9.745], [3.82, 3.953, 11.13], [0.666, 5.363, 5.074], [6.073, 1.426, 6.196], [3.725, 6.947, 6.379], [9.153, 5.271, 6.348], [5.13, 4.514, 8.188], [2.024, 4.915, 9.539], [10.306, 2.88, 11.286], [10.303, 4.247, 5.889], [4.221, 5.457, 5.922], [9.868, 3.182, 9.732], [0.834, 0.101, 9.096], [7.61, 0.088, 11.357], [6.332, 4.644, 9.281], [3.804, 10.355, 7.781], [9.758, 1.473, 11.882], [2.442, 7.147, 5.443], [4.506, 8.368, 6.142], [0.769, 9.697, 7.779], [0.193, 8.203, 5.68], [6.364, 9.62, 10.983], [3.93, 8.18, 10.76], [7.91, 7.113, 7.843], [4.909, 0.551, 8.731], [9.767, 9.168, 11.905], [7.689, 4.542, 8.414], [4.304, 1.936, 9.422], [3.37, 6.848, 7.976], [1.658, 2.45, 16.513], [8.918, 7.024, 10.474], [9.233, 0.062, 11.249], [0.956, 6.454, 23.488], [0.948, 2.451, 21.92], [0.956, 4.977, 22.104], [4.454, 1.2, 23.5], [1.265, 8.128, 15.616], [0.89, 8.147, 19.576], [2.706, 5.303, 23.92], [7.992, 1.316, 15.626], [8.317, 7.842, 15.698], [9.652, 3.816, 20.293], [6.204, 3.863, 22.394], [6.206, 0.051, 23.926], [0.952, 1.196, 23.499], [7.952, 10.23, 22.105], [9.454, 2.723, 15.63], [2.607, 4.069, 20.239], [3.166, 8.067, 17.332], [8.46, 5.134, 16.349], [3.691, 0.92, 19.97], [0.599, 1.113, 17.705], [7.954, 6.452, 23.49], [4.451, 7.7, 21.912], [0.954, 10.232, 22.098], [1.801, 6.451, 16.915], [2.703, 2.493, 23.874], [7.949, 2.453, 21.914], [0.616, 9.63, 18.196], [9.88, 8.76, 16.66], [6.207, 7.743, 23.868], [7.953, 1.201, 23.498], [4.455, 10.228, 22.111], [2.704, 3.861, 22.398], [7.3, 0.788, 19.68], [2.738, 9.072, 20.209], [8.313, 8.586, 18.172], [4.694, 10.213, 18.794], [6.204, 9.114, 22.396], [9.703, 9.117, 22.384], [6.736, 9.911, 18.412], [4.555, 4.458, 19.709], [7.795, 7.744, 12.837], [4.455, 6.447, 23.495], [2.698, 7.746, 23.865], [9.696, 2.497, 23.876], [7.95, 7.702, 21.905], [0.719, 4.833, 19.6], [2.122, 6.422, 18.978], [9.705, 5.308, 23.918], [4.453, 4.976, 22.105], [9.607, 2.008, 18.523], [9.704, 7.748, 23.855], [4.345, 8.121, 19.193], [4.451, 2.449, 21.915], [2.703, 9.114, 22.39], [5.047, 4.209, 14.057], [2.201, 8.645, 12.365], [4.912, 6.306, 19.485], [5.77, 8.027, 17.614], [8.3, 7.488, 19.914], [9.705, 0.053, 23.916], [6.204, 5.301, 23.918], [7.661, 5.903, 18.905], [4.595, 2.074, 16.419], [8.032, 2.576, 19.626], [2.7, 0.051, 23.919], [3.195, 5.817, 15.608], [7.954, 4.98, 22.102], [0.956, 7.702, 21.901], [6.201, 2.494, 23.869], [9.702, 3.865, 22.399], [6.345, 3.794, 20.299], [8.108, 10.33, 14.193], [6.83, 10.332, 16.444], [2.04, 1.242, 19.175], [3.011, 1.719, 15.768], [6.869, 8.785, 14.445], [6.332, 8.628, 20.116], [4.057, 8.854, 14.492], [0.111, 7.255, 17.726], [2.504, 0.081, 16.222], [3.444, 1.863, 14.099], [7.003, 2.471, 17.57], [2.857, 8.936, 15.776], [6.879, 6.29, 17.071], [5.071, 2.5, 13.726], [5.21, 4.428, 17.664], [10.136, 6.439, 20.059], [4.611, 2.405, 18.962], [9.969, 4.292, 16.041], [6.523, 2.002, 14.506], [4.289, 6.601, 12.922], [9.893, 4.065, 12.342], [0.58, 4.698, 17.455], [4.478, 5.789, 14.434], [3.952, 8.289, 12.6], [9.699, 8.939, 20.343], [0.383, 5.069, 14.708]]}, "structure_after_r2SCAN": {"cell_angstrom": [10.5, 10.5, 29.0], "elements": "O Si O O O Si Si Si Si O O Si O O Si O O Si O O O Si O O O O O Si Si Si O O O O O Si O Si O Si O O O Si Si O O O Si Si O O Si O Si O O O O O O Si O O Si O O O O O O Si Hf O O Hf O Hf O Hf O O Hf O Hf O O O O O Hf Hf Hf O O Hf O O O Hf O Hf O Hf O O O O Hf Hf Hf Hf O Hf O O O Hf O O O O O Hf O Hf O O O O Hf O O O O Hf O O O O O Hf O O O O Ge Pa O O O O O O Ge Pa Ge O O O Ge O O O O Ge Ge O O", "tags": "0001011010000111101011011110001101000101110000011001111010000110010101112222112111222211111122212211222211112211122221122121221111122111212222111111111111111111111111111", "positions_angstrom": [[9.705, 2.914, 5.156], [5.353, 4.503, 6.566], [2.316, 9.972, 5.68], [6.28, 3.482, 10.332], [0.91, 6.389, 7.496], [0.436, 5.2, 12.968], [5.815, 2.156, 17.171], [0.956, 6.766, 5.897], [9.273, 7.544, 11.858], [6.154, 0.969, 7.762], [7.594, 1.298, 5.594], [10.492, 2.656, 8.306], [0.578, 3.699, 7.21], [7.19, 8.602, 9.917], [4.911, 2.69, 10.673], [1.571, 7.385, 9.832], [1.954, 9.987, 10.111], [9.18, 1.547, 5.932], [5.353, 10.258, 10.007], [6.654, 5.392, 6.187], [1.498, 2.85, 11.173], [2.407, 8.518, 10.641], [1.204, 1.643, 8.684], [10.106, -0.25, 15.938], [5.744, 9.1, 12.303], [5.331, 1.707, 11.876], [6.1, 6.3, 14.797], [7.882, 5.614, 7.193], [3.874, 9.891, 6.217], [2.011, 6.292, 8.682], [10.303, 6.65, 12.726], [6.466, 6.143, 9.916], [5.508, 2.968, 6.05], [1.878, 5.164, 12.222], [10.183, 0.298, 5.583], [0.75, 9.684, 6.146], [4.953, 0.424, 5.514], [7.675, 7.158, 9.488], [9.308, 1.839, 7.531], [2.347, 4.216, 10.972], [9.873, 0.072, 9.718], [3.886, 3.841, 11.157], [0.666, 5.363, 5.074], [6.073, 1.426, 6.196], [3.725, 6.947, 6.379], [9.153, 5.271, 6.348], [5.13, 4.514, 8.188], [2.104, 4.89, 9.503], [10.378, 2.827, 11.277], [10.303, 4.247, 5.889], [4.221, 5.457, 5.922], [9.888, 3.168, 9.747], [0.867, 0.099, 9.087], [7.686, 0.14, 11.303], [6.334, 4.668, 9.275], [3.804, 10.355, 7.781], [9.868, 1.411, 11.893], [2.442, 7.147, 5.443], [4.506, 8.368, 6.142], [0.769, 9.697, 7.779], [0.193, 8.203, 5.68], [6.485, 9.634, 10.914], [3.989, 8.126, 10.554], [7.91, 7.113, 7.843], [4.909, 0.551, 8.731], [9.824, 9.079, 11.781], [7.689, 4.542, 8.414], [4.303, 1.916, 9.397], [3.37, 6.848, 7.976], [2.126, 2.062, 16.422], [9.023, 6.886, 10.377], [9.3, 0.025, 11.225], [1.384, 5.821, 23.049], [1.376, 1.818, 21.481], [1.384, 4.344, 21.665], [4.882, 0.567, 23.062], [1.511, 7.646, 15.205], [1.299, 7.57, 19.115], [3.133, 4.67, 23.481], [8.404, 0.916, 15.319], [8.476, 7.403, 15.423], [10.058, 3.214, 19.863], [6.631, 3.23, 21.955], [6.634, -0.582, 23.488], [1.38, 0.563, 23.061], [8.38, 9.597, 21.667], [9.9, 2.293, 15.234], [3.051, 3.505, 19.818], [3.394, 7.574, 16.958], [8.581, 4.601, 15.869], [4.11, 0.378, 19.628], [1.003, 0.557, 17.357], [8.382, 5.819, 23.052], [4.878, 7.067, 21.474], [1.382, 9.599, 21.66], [1.996, 5.893, 16.42], [3.13, 1.86, 23.436], [8.377, 1.82, 21.476], [0.996, 9.083, 17.769], [10.133, 8.283, 16.274], [6.634, 7.11, 23.429], [8.381, 0.568, 23.06], [4.883, 9.595, 21.673], [3.132, 3.228, 21.96], [7.495, 0.295, 19.39], [3.133, 8.428, 19.791], [8.715, 8.218, 17.855], [5.044, 9.653, 18.427], [6.632, 8.482, 21.957], [10.131, 8.484, 21.946], [7.099, 9.403, 18.087], [4.952, 3.905, 19.243], [7.87, 7.548, 12.667], [4.882, 5.814, 23.056], [3.126, 7.112, 23.427], [10.124, 1.864, 23.438], [8.378, 7.07, 21.467], [1.122, 4.28, 19.227], [2.438, 5.807, 18.49], [10.133, 4.675, 23.479], [4.881, 4.343, 21.666], [9.923, 1.328, 18.155], [10.132, 7.115, 23.417], [4.709, 7.58, 18.699], [4.878, 1.816, 21.476], [3.13, 8.481, 21.952], [5.522, 3.969, 13.68], [2.396, 8.539, 12.31], [5.308, 5.72, 18.689], [6.128, 7.636, 17.141], [8.718, 6.948, 19.459], [10.133, -0.58, 23.477], [6.632, 4.668, 23.48], [8.027, 5.428, 18.377], [5.001, 1.234, 16.153], [8.41, 2.0, 19.252], [3.127, -0.582, 23.48], [3.458, 5.353, 15.161], [8.381, 4.347, 21.664], [1.384, 7.069, 21.463], [6.629, 1.861, 23.431], [10.13, 3.232, 21.96], [6.749, 3.282, 19.86], [8.313, 9.961, 13.909], [7.198, 9.923, 16.142], [2.446, 0.635, 18.851], [3.359, 1.287, 15.533], [7.01, 8.484, 14.341], [6.722, 8.018, 19.703], [4.329, 8.474, 14.278], [0.383, 6.756, 17.312], [2.648, -0.331, 15.79], [3.763, 1.733, 13.918], [7.416, 1.914, 17.206], [3.041, 8.499, 15.463], [6.987, 5.691, 16.682], [5.432, 2.238, 13.526], [5.539, 3.763, 17.144], [10.51, 5.862, 19.638], [5.023, 1.857, 18.599], [10.158, 3.887, 15.749], [6.881, 1.734, 14.305], [4.516, 6.388, 12.544], [9.996, 4.022, 12.336], [0.768, 4.195, 17.134], [4.728, 5.468, 13.986], [4.153, 8.107, 12.37], [10.139, 8.358, 19.922], [0.612, 4.95, 14.623]]}, "run_times": ["melt and quench of 2 cells with the learned potential PET-MAD, 64 runs (169 atoms): 3,075 to 6,263 s each on 4 vCPUs (AMD EPYC, Intel Xeon).", "r²SCAN relaxation, 128 runs (169 atoms): 196 to 2,552 s each on 16 vCPUs (AMD EPYC, Intel Xeon).", "HSE06 single point, 4 runs (169 atoms): 433 to 587 s each on 16 vCPUs (AMD EPYC)."]}